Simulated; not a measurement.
{"series": "Capture at the (+1/0) level of Be_Ga in wurtzite GaN, alone and with a neighbouring defect", "what_changes": "the neighbour", "about": "These values are gathered from the members' own records, and the series may have further members that aren't given here. A pair of members is compared in the methods that have both. The methods disagree on it if two put it in opposite orders, each by more than any stated margin, and it's otherwise too close to tell if one is within that margin. Signs are counted likewise. A percentage is null where the mean size is within the margin. Agreement between methods doesn't show that they're right.", "quantities": [{"quantity": "the level above the valence band, in eV", "methods_and_checks": ["DFT, in supercells of 120 to 224 sites, with the screened hybrid HSE06, r²SCAN with 1/ε∞ of exact exchange (DD-r²SCAN), the middle-range hybrid HISS and plain r²SCAN. Each has its own band edges and its own curves, along the line between the two charges' minima. A small v is a vacancy. HSE06's levels passed their lab check, missing 55 measured ones, mostly in Si, Ge and GaN, by 0.13 eV on average (10% of the gap), while HISS's and r²SCAN's failed it. HSE06's differences within a host missed by 0.14 eV, nearly their own mean size, its only three in oxides were about 0.4 eV too shallow, and no gate oxide or silicon nitride was checked."], "members": [{"member": "Be_Ga–v_N", "note": "+1 is never the stable charge.", "DD-r²SCAN": 1.18, "HISS": 1.37, "r²SCAN": 0.36}, {"member": "Be_Ga–Li_Ga", "note": "Its own record has further notes. The search for starts, in HSE06 or r²SCAN, met a state well under its own lowest Be_Ga–Li_Ga(+1), at this charge or another, in which the host had rearranged further or another defect had formed. That state wasn't taken as a start.", "DD-r²SCAN": 0.49, "HISS": 0.6, "r²SCAN": 0.09}, {"member": "Be_Ga–Be_Ga", "note": "0 is never the stable charge.", "HSE06": 0.68, "r²SCAN": 0.11}, {"member": "Be_Ga–F_i", "note": "Its own record has further notes. It's outside the gap in r²SCAN. The search for starts, in HSE06 or r²SCAN, met a state well under its own lowest Be_Ga–F_i(+1), at this charge or another, in which the host had rearranged further or another defect had formed. That state wasn't taken as a start.", "HSE06": 0.22, "DD-r²SCAN": 0.57, "r²SCAN": -0.25}, {"member": "Be_Ga–Mg_Ga", "note": "0 is never the stable charge. Its own record has further notes. It's outside the gap in r²SCAN.", "HSE06": 0.46, "DD-r²SCAN": 0.68, "r²SCAN": -0.1}, {"member": "Be_Ga–P_N", "note": "Its own record has further notes.", "HSE06": 0.82, "DD-r²SCAN": 0.88, "HISS": 1.14, "r²SCAN": 0.08}, {"member": "Be_Ga–Ca_Ga", "note": "It's outside the gap in r²SCAN.", "DD-r²SCAN": 0.66, "HISS": 0.8, "r²SCAN": -0.07}, {"member": "Be_Ga–Mn_Ga", "HSE06": 0.97, "DD-r²SCAN": 1.11, "HISS": 0.98, "r²SCAN": 0.87}, {"member": "Be_Ga–Zn_Ga", "note": "0 is never the stable charge.", "HSE06": 0.61, "DD-r²SCAN": 0.83, "HISS": 1.0, "r²SCAN": 0.06}, {"member": "As_N–Be_Ga", "DD-r²SCAN": 0.82, "HISS": 1.05, "r²SCAN": 0.09}, {"member": "Be_Ga–Cd_Ga", "note": "0 is never the stable charge. It's outside the gap in r²SCAN.", "HSE06": 0.52, "DD-r²SCAN": 0.72, "HISS": 0.89, "r²SCAN": -0.04}]}, {"quantity": "the mean of the two charges' relaxation energies, in eV", "methods_and_checks": ["DFT, in supercells of 120 to 224 sites, with the screened hybrid HSE06, r²SCAN with 1/ε∞ of exact exchange (DD-r²SCAN), the middle-range hybrid HISS and plain r²SCAN. Each has its own band edges and its own curves, along the line between the two charges' minima. A small v is a vacancy. These missed their lab check: 20 in HSE06, mostly in GaN, were too large by 0.17 eV on average (53% of their mean), as an offset and not a factor, though changes within a host were good to 28%."], "members": [{"member": "Be_Ga–v_N", "note": "+1 is never the stable charge. r²SCAN's rests on an extended curve.", "HSE06": 0.93, "HISS": 1.05, "r²SCAN": 0.83}, {"member": "Be_Ga–Li_Ga", "note": "Its own record has further notes. r²SCAN's rests on an extended curve.", "DD-r²SCAN": 0.64, "HISS": 0.8, "r²SCAN": 0.79}, {"member": "Be_Ga–Be_Ga", "note": "0 is never the stable charge. HSE06's, DD-r²SCAN's and r²SCAN's rest on an extended curve.", "HSE06": 1.1, "DD-r²SCAN": 1.16, "r²SCAN": 0.98}, {"member": "Be_Ga–F_i", "note": "Its own record has further notes. HSE06's, DD-r²SCAN's and r²SCAN's rest on an extended curve."}, {"member": "Be_Ga–Mg_Ga", "note": "0 is never the stable charge. Its own record has further notes. HSE06's, DD-r²SCAN's and r²SCAN's rest on an extended curve.", "DD-r²SCAN": 1.15, "HISS": 1.25}, {"member": "Be_Ga–P_N", "note": "Its own record has further notes. In r²SCAN the relaxation energy of Be_Ga–P_N(+1) is from a calculated point that the curves leave out, where the carrier has partly spread.", "HSE06": 1.58, "HISS": 1.9}, {"member": "Be_Ga–Ca_Ga", "note": "HSE06's, DD-r²SCAN's and r²SCAN's rest on an extended curve.", "HSE06": 0.99, "DD-r²SCAN": 1.05, "HISS": 1.17}, {"member": "Be_Ga–Mn_Ga", "HSE06": 0.74, "DD-r²SCAN": 0.74}, {"member": "Be_Ga–Zn_Ga", "note": "0 is never the stable charge. HSE06's, DD-r²SCAN's and r²SCAN's rest on an extended curve.", "DD-r²SCAN": 1.14, "HISS": 1.23, "r²SCAN": 0.94}, {"member": "As_N–Be_Ga", "HSE06": 1.29, "DD-r²SCAN": 1.34, "HISS": 1.59, "r²SCAN": 0.88}, {"member": "Be_Ga–Cd_Ga", "note": "0 is never the stable charge. HSE06's, DD-r²SCAN's and r²SCAN's rest on an extended curve.", "DD-r²SCAN": 1.07, "HISS": 1.17}]}, {"quantity": "the classical barrier to capturing an electron, in eV, where the level is in the gap and the curves give one under 2.5", "methods_and_checks": ["DFT, in supercells of 120 to 224 sites, with the screened hybrid HSE06, r²SCAN with 1/ε∞ of exact exchange (DD-r²SCAN), the middle-range hybrid HISS and plain r²SCAN. Each has its own band edges and its own curves, along the line between the two charges' minima. A small v is a vacancy. These missed their lab check: half of 16 in HSE06 were 0.12 to 2.3 eV where the measured activation energy is under 0.09, so a high one doesn't show that the real capture is slow."], "members": [{"member": "Be_Ga–v_N", "note": "+1 is never the stable charge."}, {"member": "Be_Ga–Li_Ga", "note": "Its own record has further notes. HSE06's, DD-r²SCAN's and HISS's rest on an extended curve."}, {"member": "Be_Ga–Be_Ga", "note": "0 is never the stable charge."}, {"member": "Be_Ga–F_i", "note": "Its own record has further notes."}, {"member": "Be_Ga–Mg_Ga", "note": "0 is never the stable charge. Its own record has further notes."}, {"member": "Be_Ga–P_N", "note": "Its own record has further notes. HSE06's, DD-r²SCAN's and r²SCAN's rest on an extended curve.", "HSE06": 0.0, "DD-r²SCAN": 0.05, "HISS": 0.06, "r²SCAN": 0.0}, {"member": "Be_Ga–Ca_Ga"}, {"member": "Be_Ga–Mn_Ga", "note": "HSE06's, DD-r²SCAN's, HISS's and r²SCAN's rest on an extended curve."}, {"member": "Be_Ga–Zn_Ga", "note": "0 is never the stable charge."}, {"member": "As_N–Be_Ga", "note": "HSE06's, DD-r²SCAN's, HISS's and r²SCAN's rest on an extended curve.", "HSE06": 0.05, "r²SCAN": 0.04}, {"member": "Be_Ga–Cd_Ga", "note": "0 is never the stable charge."}]}, {"quantity": "the classical barrier to capturing a hole, in eV, where the level is in the gap and the curves give one under 2.5", "methods_and_checks": ["DFT, in supercells of 120 to 224 sites, with the screened hybrid HSE06, r²SCAN with 1/ε∞ of exact exchange (DD-r²SCAN), the middle-range hybrid HISS and plain r²SCAN. Each has its own band edges and its own curves, along the line between the two charges' minima. A small v is a vacancy. These missed their lab check: half of 16 in HSE06 were 0.12 to 2.3 eV where the measured activation energy is under 0.09, so a high one doesn't show that the real capture is slow."], "members": [{"member": "Be_Ga–v_N", "note": "+1 is never the stable charge. DD-r²SCAN's and HISS's rest on an extended curve.", "HSE06": 0.0, "DD-r²SCAN": 0.02, "HISS": 0.04, "r²SCAN": 0.06}, {"member": "Be_Ga–Li_Ga", "note": "Its own record has further notes. DD-r²SCAN's and r²SCAN's rest on an extended curve.", "HSE06": 0.07, "DD-r²SCAN": 0.01, "HISS": 0.01}, {"member": "Be_Ga–Be_Ga", "note": "0 is never the stable charge. HSE06's, DD-r²SCAN's and r²SCAN's rest on an extended curve.", "HSE06": 0.04, "DD-r²SCAN": 0.01, "HISS": 0.01}, {"member": "Be_Ga–F_i", "note": "Its own record has further notes. HSE06's and DD-r²SCAN's rest on an extended curve."}, {"member": "Be_Ga–Mg_Ga", "note": "0 is never the stable charge. Its own record has further notes. DD-r²SCAN's rests on an extended curve.", "HSE06": 0.09, "DD-r²SCAN": 0.05, "HISS": 0.04}, {"member": "Be_Ga–P_N", "note": "Its own record has further notes. r²SCAN's rests on an extended curve.", "HSE06": 0.0, "DD-r²SCAN": 0.01, "HISS": 0.0, "r²SCAN": 0.09}, {"member": "Be_Ga–Ca_Ga", "note": "DD-r²SCAN's and HISS's rest on an extended curve.", "HSE06": 0.08, "DD-r²SCAN": 0.03, "HISS": 0.03}, {"member": "Be_Ga–Mn_Ga", "HSE06": 0.04, "DD-r²SCAN": 0.11, "HISS": 0.04, "r²SCAN": 0.04}, {"member": "Be_Ga–Zn_Ga", "note": "0 is never the stable charge. HSE06's, DD-r²SCAN's and r²SCAN's rest on an extended curve.", "HSE06": 0.05, "DD-r²SCAN": 0.02, "HISS": 0.01}, {"member": "As_N–Be_Ga", "HSE06": 0.04, "HISS": 0.08, "r²SCAN": 0.01}, {"member": "Be_Ga–Cd_Ga", "note": "0 is never the stable charge. DD-r²SCAN's and HISS's rest on an extended curve.", "HSE06": 0.06, "DD-r²SCAN": 0.02, "HISS": 0.02}]}]}